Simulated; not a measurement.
{"formula": "Co2O(PO4)", "space_group": "C2/c", "property": "relaxed structure and formation energy", "method": {"name": "r²SCAN+U (U = 2.3 eV on Co)", "program": "dft", "known_error": "On oxides and halides with a U in our tests, it missed measured formation enthalpies by 0.03 eV per atom and volumes by 1% on average. Its competing phases and elements may have used any of our builds. Put on one zero, their energies agreed within 0.13 meV per atom in nine of ten, but about one magnetic run in fifty ended in another state."}, "notes": ["DFT took every step of the relaxation. No distortion of lower symmetry was looked for, except any that an order of spins or orbitals brings, so the crystal may be unstable against one.", "The hull is built from a list of measured and predicted phases of these elements, in the same method. Most of those were relaxed by a learned potential and then loosely by DFT, which in a few left the potential's cell as it was.", "The energies of the metals with a U, and of O₂, F₂ and Cl₂, each have a shift that is fitted to measured formation enthalpies.", "A label such as Co1 counts that element's sites, in the structure's order.", "The formation energy is relative to Co's fitted energy, black P (measured enthalpies usually start from red P or else from white P, which lies higher) and O₂'s fitted energy.", "In our tests on oxides, the gap in r²SCAN with a U missed measured ones by 0.5 eV on average, and was about as often too wide as too narrow.", "r²SCAN+U can choose the wrong magnetic order, or give one to a crystal that really has none."], "caution": "Some of these results are doubtful; see the notes after them.", "values": {"formation_energy_eV_per_atom": -1.829, "energy_above_hull_meV_per_atom": 20, "band_gap_eV": 1.27, "gap_is_direct": true, "least_direct_gap_eV": 1.27, "density_g_per_cm3": 4.39, "volume_Å3_per_atom": 10.83, "magnetic_order": "antiferromagnetic", "kind_of_order_is_decided_in_this_method": false, "net_moment_μB_per_formula_unit": 0.0, "dimensions_of_bonding": 3, "is_polar": false, "nearest_neighbours_Å": {"P–O": 1.54, "Co–O": 1.89}, "neighbours": {"Co1": "6 O (2 at 1.89 and 4 at 2.06 Å) [CoO₆ octahedron, angles 83 to 97°]", "Co2": "6 O (2 at 2.04, 2 at 2.05 and 2 at 2.17 Å) [CoO₆ octahedron, angles 76 to 104°]", "P": "4 O at 1.54 Å", "O1": "4 Co (2 at 1.89 and 2 at 2.17 Å, the nearest two 135° apart)", "O2": "1 P at 1.54 Å and 2 Co at 2.05 and 2.06 Å", "O3": "1 P at 1.54 Å and 2 Co at 2.04 and 2.06 Å"}, "shortest_distances_of_other_pairs_Å": {"Co–Co": 2.67}, "lowest_mixture_of_other_formulas": [{"formula": "Co3(PO4)2", "space_group": "P2_1/c", "share_of_atoms": 0.812, "formation_energy_eV_per_atom": -2.041, "structure_is_from": "the Materials Project"}, {"formula": "Co3O4", "space_group": "Fd-3m", "share_of_atoms": 0.146, "formation_energy_eV_per_atom": -1.309, "structure_is_from": "the Materials Project"}, {"formula": "O2", "share_of_atoms": 0.042}], "energy_above_that_mixture_meV_per_atom": 20}, "structure": {"cell": {"a": 7.55, "b": 7.575, "c": 6.999, "beta": 120.05}, "sites": [["Co", "4a", 0, 0, 0], ["Co", "4c", 0.25, 0.25, 0], ["P", "4e", 0, 0.381, 0.25], ["O", "4e", 0, 0.9049, 0.25], ["O", "8f", 0.0322, 0.2614, 0.0927], ["O", "8f", 0.1878, 0.4978, 0.8664]], "relaxed_in": "r²SCAN+U (U = 2.3 eV on Co)", "before_relaxation": {"source": "a calculated one from the Materials Project", "space_group": "C2/c", "cell": {"a": 7.255, "b": 7.62, "c": 6.788, "beta": 121.08}, "sites": [["Co", "4a", 0, 0, 0], ["Co", "4c", 0.25, 0.25, 0], ["P", "4e", 0, 0.3938, 0.25], ["O", "4e", 0, 0.8761, 0.25], ["O", "8f", 0.0452, 0.2747, 0.1002], ["O", "8f", 0.1947, 0.4829, 0.8774]]}}, "notes_on_the_results": {"notes": ["Through its 6 O, each Co shares faces with 2 Co, and corners with 4 Co (Co–O–Co 114 to 135°) and 4 P. Through its 4 O, P shares corners with 8 Co.", "Another structure of this formula, one from the Materials Project in space group Cm, lies 18 meV per atom above the crystal.", "Another structure of this formula, one from the Materials Project in space group I4_1/amd, lies 23 meV per atom above the crystal.", "Occupations of the d shells' natural orbitals, out of 1 for each spin, with U = 2.3 eV on Co: Co1, majority 1.00 × 3, 0.99, 0.98 and minority 1.00, 0.37, 0.22, 0.19, 0.16; Co2, majority 1.00 × 3, 0.99, 0.98 and minority 0.99, 0.95, 0.13, 0.12, 0.04.", "The electrons with a U may settle in several states, and this is the lowest that a search found in this cell.", "The band gap is direct, at the zone-boundary point k = (0.5, 0.5, −0.5). Here k is in the reciprocal axes of the conventional cell."]}, "run_times": {"relaxation_and_ground_state": ["The learned potential PET-OMat, first guess at the structure, which DFT may not use (16 atoms): 11 s on 4 vCPUs (AMD EPYC).", "r²SCAN+U single point, 15 runs (16 atoms): from 12 s (32 k-points, spin-polarised, light settings) to 30 s (60 k-points, spin-polarised) on 4 vCPUs (AMD EPYC), summing to 5.0 min.", "r²SCAN+U single point, 40 runs (spin-polarised): from 8 s (16 atoms, 60 k-points) to 34 s (16 atoms, 288 k-points) on 16 vCPUs, summing to 14 min.", "r²SCAN+U search for the lowest filling of the orbitals, 7 runs (16 atoms, spin-polarised, light settings): from 29 s to 5.7 min (both of those: 18 k-points) on 4 vCPUs (AMD EPYC), summing to 17 min.", "r²SCAN+U relaxation, 11 runs (16 atoms, spin-polarised): from 17 s (60 k-points, 7 steps) to 2.6 min (245 k-points, 12 steps) on 16 vCPUs (AMD EPYC), summing to 10 min.", "r²SCAN+U single point with band energies, 3 runs (16 atoms, 243 k-points, spin-polarised): from 22 s (bands at 30 k-points) to 35 s (bands at 219 k-points) on 16 vCPUs (AMD EPYC), summing to 85 s.", "Together these used 8.3 vCPU-hours."]}}